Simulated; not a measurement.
{"material": "amorphous SiO₂/largely crystalline HfO₂ with an oxide layer of 50% Be and 50% Sn", "family": "dipole layers between amorphous silica and largely crystalline hafnia", "design": {"dopant": "Sn", "codopant": "Be", "share": 50}, "added_cations_1e14_per_cm2": {"Be": 3.63, "Sn": 3.63}, "method": "Learned potentials made this structure. NEP89 quenched the two films, and PET-MAD relaxed them, and then, with every mass set to 25 u, melted the middle of the stack at 5000 K, held it at 3200 K for 4.5 ps, cooled it to 1400 K in 9 ps and then to 100 K, and relaxed it. r²SCAN at 500 eV (PAW, Γ point, dipole correction) then relaxed it for up to 12 steps, towards 0.12 eV/Å. Atoms tagged 0 stayed where the potentials put them, and those tagged 2 moved as one body. The undoped stacks' and crystalline oxides' values were calculated beforehand in the DFT code, with the same PAW files. A threshold shift is the vacuum step of a blank, which is the same stack with a layer of HfO₂, less this stack's.", "check_against_measurements": "This method missed its check: for six elements, differences between mean shifts were 0.32 V off, where 0.25 was allowed and predicting no change gives 0.44. That supports a large change's direction, and not its size. The other quantities are unchecked. No measured shift was compared for Be. No measured shift was compared for Sn.", "limits": "There is no silicon channel, gate metal or fixed charge, and the layer was put at the interface by hand. The potentials have no explicit long-range electrostatics. PET-MAD's energies favour large dipoles more than r²SCAN's do, so it probably exaggerates differences between layers. The slab's free faces can set its gap. The melt's height is fixed by an assumed volume for each oxide, which the added thickness mostly repeats.", "note": "This is one small glass. Its step scatters from glass to glass by 0.6 to 1.2 V, depending on the layer, so only the mean of many is a prediction. A state's shares are as the DFT code divides it among the atoms, and another division would give other shares.", "zero_of_the_shifts": "The blank only adds HfO₂ to HfO₂, which should shift nothing, yet its vacuum step lies 0.26 ± 0.05 V from that of the stack with no layer, for an unknown cause. So the zero of these shifts is unsure by about that much, and those from the blank were mostly more negative than the measured ones.", "threshold_shift_of_all_cells_V": {"mean": -0.002, "standard_error": 0.074, "cells": 120, "mean_from_the_stack_with_no_layer": 0.257}, "r2SCAN": {"vacuum_step_hafnia_less_silica_eV": -0.597, "slab_gap_eV": 3.134, "highest_filled_state_shares": {"Si": 0.0, "O": 0.95, "Hf": 0.05, "Be": 0.0, "Sn": 0.0}, "lowest_empty_state_shares": {"Si": 0.04, "O": 0.57, "Hf": 0.03, "Be": 0.01, "Sn": 0.34}, "threshold_shift_V": 0.201, "largest_force_left_eV_per_angstrom": 0.068, "dopants": {"Be": {"effective_coordination_number": 3.41, "oxygen_bond_angstrom": 1.579, "share_of_its_oxygens_on_Si": 0.42, "share_of_its_oxygens_on_Hf": 0.5}, "Sn": {"effective_coordination_number": 5.07, "oxygen_bond_angstrom": 2.048, "share_of_its_oxygens_on_Si": 0.44, "share_of_its_oxygens_on_Hf": 0.5}}, "Si_O_Si_bridges": 40, "oxygens_on_one_Si": 16, "O_O_bonds": 0}, "structure_from_the_learned_potentials": {"cell_angstrom": [10.5, 10.5, 29.0], "elements": "Si O O Si Si Si Si O O Si Si O Si O O O O O O Si O O Si O O O O Si O Si O Si O O O O O O Si O O O Si O Si O Si Si O Si O Si Si O O Si O O O O O O O Si O Si O O O O O O O O O O Hf O O O O O O Hf Hf O Hf Hf Hf Hf O Hf O O Hf Hf Hf O O O O O O Hf Hf O O O O O O O Hf O O Hf O O O O O Hf O Hf O O O O O O O Hf O Hf O Hf Hf O O O Hf O Hf Hf Be O O Be O O O O O O O Sn Sn Sn Be Sn O O Be O", "tags": "11100111110010101000110110011010100010101011100001110010100110110111010111121121121111111211121121112122112111212211122121112212122112112111221111111111111111111111", "positions_angstrom": [[0.245, 2.529, 13.435], [4.323, 4.79, 10.27], [6.208, 8.696, 11.235], [3.596, 3.694, 6.437], [5.059, 10.08, 8.257], [6.413, 3.597, 14.363], [3.867, 2.202, 14.231], [9.864, 8.865, 14.086], [0.252, 0.934, 14.078], [4.606, 8.838, 10.978], [6.963, 6.134, 8.025], [6.933, 4.547, 8.315], [9.482, 10.354, 13.592], [4.485, 0.013, 5.047], [3.625, 5.499, 12.632], [4.47, 0.942, 7.561], [9.355, 2.54, 12.607], [0.477, 1.61, 7.704], [4.698, 9.013, 7.11], [1.615, 8.083, 6.896], [2.993, 1.279, 15.172], [10.263, 5.915, 9.193], [4.222, 6.594, 6.39], [9.106, 5.099, 12.793], [8.154, 3.736, 10.535], [10.227, 4.294, 7.046], [6.672, 10.283, 8.424], [4.082, 9.22, 13.848], [5.382, 3.261, 17.325], [5.058, 1.201, 6.044], [6.956, 3.493, 12.85], [3.952, 9.093, 5.646], [10.106, 10.489, 9.544], [4.401, 7.62, 5.11], [2.312, 8.982, 5.687], [0.42, 6.954, 6.824], [1.458, 2.759, 12.392], [8.428, 6.353, 7.322], [4.298, 3.359, 9.517], [5.656, 6.439, 7.133], [9.606, 10.414, 12.001], [4.059, 3.789, 7.985], [0.297, 10.071, 10.936], [3.242, 2.373, 10.262], [7.237, 3.268, 9.244], [4.502, 2.638, 5.593], [7.608, 0.792, 7.525], [0.862, 3.185, 7.521], [8.03, 2.126, 8.396], [7.02, 7.315, 10.948], [0.701, 8.509, 11.034], [2.527, 1.793, 11.583], [9.959, 5.845, 7.563], [2.048, 3.235, 6.421], [8.509, 7.458, 11.498], [10.395, 0.1, 7.958], [6.926, 7.028, 9.364], [1.39, 3.783, 8.948], [3.802, 5.15, 5.789], [4.353, 9.738, 9.664], [3.736, 1.716, 12.688], [8.996, 0.065, 7.096], [0.482, 1.695, 16.742], [4.567, 5.923, 11.348], [0.916, 9.347, 7.697], [8.384, 3.756, 12.132], [5.786, 2.696, 9.71], [3.893, 9.492, 12.267], [6.688, 1.162, 6.209], [4.004, 7.336, 10.778], [2.917, 7.122, 7.305], [5.615, 5.02, 14.472], [7.904, 6.508, 15.066], [1.402, 3.429, 19.439], [9.395, 4.327, 16.897], [6.737, 0.213, 23.953], [6.579, 0.252, 15.666], [4.461, 8.235, 17.986], [8.667, 5.99, 22.313], [10.215, 5.472, 19.062], [5.526, 2.234, 14.643], [9.931, 3.949, 21.572], [9.003, 7.306, 17.594], [8.938, 8.203, 15.782], [2.817, 8.946, 18.682], [6.697, 2.035, 19.312], [3.808, 4.694, 17.067], [5.204, 6.879, 19.228], [0.16, 2.319, 20.634], [5.265, 5.79, 22.822], [9.016, 7.321, 20.16], [5.582, 2.327, 21.08], [5.016, 10.282, 14.568], [3.578, 9.381, 22.781], [6.809, 10.383, 19.109], [10.321, 5.883, 21.059], [7.604, 7.568, 21.607], [0.961, 8.155, 19.32], [10.334, 9.664, 16.564], [3.601, 0.041, 19.772], [6.65, 4.791, 23.797], [3.533, 6.051, 15.369], [0.37, 7.49, 22.077], [5.497, 9.832, 22.762], [3.982, 1.556, 18.02], [6.514, 8.432, 19.803], [7.411, 2.656, 21.863], [6.072, 6.169, 21.023], [4.054, 2.528, 19.77], [3.561, 7.7, 20.37], [1.989, 2.453, 21.698], [2.615, 0.071, 17.441], [2.742, 0.524, 21.525], [6.063, 7.86, 22.933], [8.122, 0.292, 14.341], [7.462, 3.428, 17.872], [3.831, 5.217, 19.051], [6.383, 0.245, 21.146], [4.623, 4.077, 21.8], [8.744, 9.993, 19.386], [3.511, 6.521, 23.325], [2.936, 4.112, 20.607], [1.969, 7.955, 16.909], [0.483, 6.849, 17.807], [8.546, 9.247, 22.224], [9.89, 0.781, 21.668], [0.684, 0.471, 19.59], [8.902, 2.377, 23.902], [2.763, 2.97, 17.29], [1.838, 5.616, 21.29], [4.458, 1.267, 22.349], [0.66, 3.548, 17.589], [5.498, 6.057, 17.205], [8.18, 0.905, 22.783], [2.524, 9.134, 14.534], [10.201, 9.274, 20.852], [8.304, 4.032, 22.998], [9.491, 2.533, 18.808], [7.519, 5.13, 18.769], [5.495, 0.296, 17.478], [2.461, 7.648, 22.08], [1.456, 9.58, 21.829], [9.806, 0.602, 18.023], [5.905, 6.876, 15.463], [2.1, 5.659, 12.359], [1.261, 6.605, 13.232], [1.222, 5.414, 11.132], [8.661, 6.256, 18.826], [4.812, 7.804, 14.072], [7.917, 0.814, 17.232], [0.25, 3.637, 14.604], [6.147, 6.122, 11.692], [1.692, 5.272, 17.192], [1.647, 0.472, 11.228], [7.605, 3.601, 15.445], [10.338, 6.812, 11.536], [1.499, 0.184, 15.775], [1.925, 7.204, 15.035], [0.877, 4.945, 9.688], [9.252, 4.948, 15.0], [3.436, 3.704, 14.578], [6.954, 8.739, 15.928], [4.0, 5.06, 14.143], [10.498, 6.67, 15.603]]}, "structure_after_r2SCAN": {"cell_angstrom": [10.5, 10.5, 29.0], "elements": "Si O O Si Si Si Si O O Si Si O Si O O O O O O Si O O Si O O O O Si O Si O Si O O O O O O Si O O O Si O Si O Si Si O Si O Si Si O O Si O O O O O O O Si O Si O O O O O O O O O O Hf O O O O O O Hf Hf O Hf Hf Hf Hf O Hf O O Hf Hf Hf O O O O O O Hf Hf O O O O O O O Hf O O Hf O O O O O Hf O Hf O O O O O O O Hf O Hf O Hf Hf O O O Hf O Hf Hf Be O O Be O O O O O O O Sn Sn Sn Be Sn O O Be O", "tags": "11100111110010101000110110011010100010101011100001110010100110110111010111121121121111111211121121112122112111212211122121112212122112112111221111111111111111111111", "positions_angstrom": [[0.212, 2.472, 13.37], [4.291, 4.703, 10.304], [6.183, 8.67, 11.253], [3.596, 3.694, 6.437], [5.059, 10.08, 8.257], [6.351, 3.545, 14.323], [3.808, 2.142, 14.105], [9.802, 8.808, 14.008], [0.186, 0.882, 14.021], [4.588, 8.794, 10.947], [6.963, 6.134, 8.025], [6.933, 4.547, 8.315], [9.425, 10.303, 13.53], [4.485, 0.013, 5.047], [3.604, 5.555, 12.601], [4.47, 0.942, 7.561], [9.316, 2.505, 12.551], [0.477, 1.61, 7.704], [4.698, 9.013, 7.11], [1.615, 8.083, 6.896], [2.888, 1.249, 15.03], [10.251, 5.904, 9.193], [4.222, 6.594, 6.39], [9.074, 5.062, 12.765], [8.13, 3.741, 10.511], [10.227, 4.294, 7.046], [6.672, 10.283, 8.424], [4.005, 9.158, 13.812], [5.294, 3.19, 17.237], [5.058, 1.201, 6.044], [6.915, 3.469, 12.815], [3.952, 9.093, 5.646], [10.061, 10.468, 9.522], [4.401, 7.62, 5.11], [2.312, 8.982, 5.687], [0.42, 6.954, 6.824], [1.423, 2.654, 12.317], [8.428, 6.353, 7.322], [4.282, 3.306, 9.501], [5.656, 6.439, 7.133], [9.571, 10.372, 11.944], [4.059, 3.789, 7.985], [0.263, 10.015, 10.893], [3.212, 2.287, 10.171], [7.22, 3.26, 9.231], [4.502, 2.638, 5.593], [7.608, 0.792, 7.525], [0.862, 3.185, 7.521], [8.03, 2.126, 8.396], [6.999, 7.296, 10.945], [0.654, 8.452, 10.969], [2.497, 1.709, 11.496], [9.959, 5.845, 7.563], [2.048, 3.235, 6.421], [8.485, 7.425, 11.506], [10.395, 0.1, 7.958], [6.922, 7.035, 9.356], [1.39, 3.783, 8.948], [3.802, 5.15, 5.789], [4.354, 9.734, 9.659], [3.726, 1.618, 12.569], [8.996, 0.065, 7.096], [0.409, 1.631, 16.665], [4.553, 5.896, 11.308], [0.916, 9.347, 7.697], [8.345, 3.726, 12.104], [5.778, 2.662, 9.685], [3.814, 9.389, 12.225], [6.688, 1.162, 6.209], [4.022, 7.291, 10.665], [2.917, 7.122, 7.305], [5.55, 4.959, 14.464], [7.838, 6.441, 15.0], [1.296, 3.348, 19.348], [9.361, 4.276, 16.809], [6.603, 0.146, 23.868], [6.506, 0.213, 15.586], [4.352, 8.206, 17.911], [8.533, 5.923, 22.228], [10.126, 5.419, 18.989], [5.456, 2.179, 14.565], [9.797, 3.882, 21.486], [8.914, 7.226, 17.51], [8.869, 8.145, 15.7], [2.702, 8.917, 18.598], [6.569, 1.947, 19.238], [3.748, 4.654, 17.026], [5.063, 6.844, 19.171], [0.03, 2.26, 20.552], [5.131, 5.723, 22.737], [8.882, 7.246, 20.074], [5.444, 2.268, 21.004], [4.933, 10.238, 14.509], [3.444, 9.314, 22.696], [6.694, 10.313, 19.045], [10.184, 5.814, 20.989], [7.47, 7.501, 21.521], [0.834, 8.119, 19.236], [10.261, 9.606, 16.486], [3.493, -0.021, 19.705], [6.515, 4.724, 23.711], [3.454, 5.977, 15.323], [0.235, 7.424, 21.992], [5.363, 9.765, 22.677], [3.938, 1.536, 17.92], [6.393, 8.371, 19.745], [7.277, 2.589, 21.778], [5.934, 6.1, 20.933], [3.931, 2.472, 19.684], [3.419, 7.647, 20.279], [1.855, 2.386, 21.612], [2.567, 0.043, 17.34], [2.607, 0.458, 21.44], [5.929, 7.793, 22.848], [8.058, 0.235, 14.263], [7.431, 3.306, 17.783], [3.722, 5.16, 18.994], [6.248, 0.178, 21.06], [4.489, 4.01, 21.714], [8.627, 9.921, 19.266], [3.377, 6.454, 23.239], [2.801, 4.044, 20.538], [1.879, 7.912, 16.852], [0.391, 6.787, 17.746], [8.412, 9.18, 22.139], [9.756, 0.714, 21.583], [0.57, 0.426, 19.498], [8.768, 2.31, 23.817], [2.7, 2.927, 17.176], [1.704, 5.549, 21.205], [4.324, 1.2, 22.264], [0.616, 3.485, 17.489], [5.428, 6.019, 17.173], [8.045, 0.839, 22.698], [2.45, 9.08, 14.489], [10.075, 9.202, 20.777], [8.169, 3.966, 22.912], [9.382, 2.472, 18.721], [7.481, 4.998, 18.684], [5.425, 0.223, 17.392], [2.327, 7.582, 21.995], [1.322, 9.513, 21.744], [9.7, 0.549, 17.933], [5.854, 6.834, 15.435], [2.081, 5.661, 12.327], [1.229, 6.602, 13.189], [1.195, 5.381, 11.122], [8.577, 6.163, 18.739], [4.75, 7.757, 14.063], [7.834, 0.867, 17.119], [0.222, 3.594, 14.526], [6.13, 6.089, 11.664], [1.623, 5.229, 17.118], [1.632, 0.382, 11.149], [7.548, 3.536, 15.399], [10.309, 6.772, 11.519], [1.434, 0.142, 15.698], [1.862, 7.147, 15.003], [0.864, 4.936, 9.683], [9.206, 4.894, 14.931], [3.37, 3.648, 14.372], [6.901, 8.697, 15.866], [3.955, 5.024, 14.09], [10.424, 6.614, 15.524]]}, "run_times": ["melt and quench of 2 cells with the learned potential PET-MAD, 64 runs (164 atoms): 2,167 to 7,486 s each on 4 vCPUs (AMD EPYC, Intel Xeon).", "r²SCAN relaxation, 128 runs (164 atoms): 135 to 988 s each on 16 vCPUs (AMD EPYC, Intel Xeon).", "HSE06 single point, 4 runs (164 atoms): 730 to 1,393 s each on 16 vCPUs (AMD EPYC, Intel Xeon)."]}